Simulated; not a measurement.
{"formula": "Sc2FeAl4Si2", "space_group": "I4/mmm", "property": "magnetocrystalline anisotropy and orbital moments", "method": {"name": "r²SCAN with spin–orbit coupling, in the projected form, by second variation, summed by tetrahedra", "program": "dft", "known_error": "On 20 ferromagnetic metals in our tests, given their measured structures and orders, it had the measured easy direction for 16 and the anisotropy constant within a factor of two for 10, but another order can reverse its sign. r²SCAN has no unique form for spins that can tilt. On 60 random magnets with small cells, in the DFT code but with smearing, older PAW data and coarser k-meshes, the spin–orbit part in its multicollinear form, which we trust less, differed from the projected form's by a median of 21%, and had the other sign for 6. In the projected form, second variation came within 10% of self-consistent runs for 56 of the 58 of those that had both."}, "notes": ["In the calculated order, spins are opposed in all of the Fe–Fe pairs at 3.99 Å and in none at 5.64 Å. The real crystal's pattern can be another.", "The anisotropy is for 0 K, and includes the dipolar energy. We haven't tested the orbital moments against measurements.", "The remaining notes are on the crystal's structure and ground state.", "r²SCAN puts the magnetic metals Cr, Fe and Co too low in energy beside many of their compounds, so one that has been made can seem unstable, most of all where that element is among its competing phases.", "r²SCAN can give a metal moments that are too large, or that the real one lacks, and can choose the wrong order."], "values": {"anisotropy_constant_MJ_per_m3": 0.016, "anisotropy_energy_meV_per_magnetic_atom": 0.015, "easy_axis": "[110]", "hard_axis": "c", "direction_is_clear_of_the_k_point_error": true, "orbital_moments_μB": {"spins along [110]": {"Fe": 0.03}, "spins along [1 −1 0]": {"Fe": 0.029}}}, "structure": {"cell": {"a": 3.986, "c": 18.806}, "sites": [["Sc", "4e", 0, 0, 0.1861], ["Fe", "2a", 0, 0, 0], ["Al", "8g", 0, 0.5, 0.0703], ["Si", "4e", 0, 0, 0.3322]], "relaxed_in": "r²SCAN", "starting_structure": "a calculated one, made by putting other elements into a structure from the Materials Project or the Crystallography Open Database and relaxing it with the learned potential PET-OMat"}, "ground_state": {"method": "r²SCAN", "program": "dft", "energy_above_hull_meV_per_atom": 31, "magnetic_order": "antiferromagnetic"}, "notes_on_the_results": {"notes": ["Spin–orbit coupling is added to the collinear state by second variation. In r²SCAN the spin moments within atomic spheres are Sc ±0.03, Fe ±1.14 μB.", "The easiest direction is [110]. Spins along [1 −1 0] cost 0.0149 meV per magnetic atom more, and along c, the hardest, 0.0376. The barrier between the first two is K = 0.0160 MJ/m³, to within about 0.0032 from the k-points and how they are summed. The order has less symmetry than the crystal, and this is for the domain whose spins are reversed by the shortest step along [1 −1 1] and kept by that along [111].", "In meV per magnetic atom, the energy along [1 −1 0] less that along [110] is made of +0.0112 from spin–orbit coupling in second variation with smearing, +0.0036 from removing the smearing and +0.0001 from the dipolar fields between the atoms (without a sample's shape). Half the change in each element's spin–orbit energy is Sc +0.0005, Fe +0.0092, Al +0.0005, Si +0.0008. That splits what two elements cause together equally between them, and would add up to the first part if second order were exact.", "Orbital moments are means over a site's atoms, projected on orthogonalised (Löwdin) atomic orbitals, in second variation, and positive where parallel to the atom's spin.", "The dipolar part is summed over the spin density of the run without spin–orbit coupling. It leaves out each atom's field on itself, taking an atom to be all the points that lie nearest to it. With touching spheres as the atoms, it would be +0.0002 meV per magnetic atom, in place of +0.0001.", "In its projected form, r²SCAN sees the spin density only along the direction that is being tested, so a tilt of the spins away from that direction has no exchange field.", "The finest k-mesh has 1,512 points. The directions' energies are summed on it by tetrahedra, which have no smearing but converge more slowly with the k-mesh. The density, the spin and orbital moments and the elements' shares have a Gaussian smearing of 0.1 eV. The PAW data and the cutoff, of 561 eV, are the defaults of the DFT code."]}, "run_times": {"this_property": ["r²SCAN single point (18 atoms, 189 k-points, spin-polarised): 65 s on 4 vCPUs (Intel Xeon).", "NumPy and SciPy, dipolar sum over the spin density: 18 s on 4 vCPUs (Intel Xeon).", "r²SCAN single point with force-theorem magnetic anisotropy, continued from the converged state (18 atoms, 189 k-points, 1,512-point k-mesh for the non-self-consistent bands, spin-polarised): 15 min on 4 vCPUs (Intel Xeon).", "Together these used 67 vCPU-minutes."]}}